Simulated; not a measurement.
{"formula": "MgAl2Te4", "space_group": "I-4", "property": "Seebeck coefficient against doping and temperature", "of": {"carriers": "holes"}, "method": {"name": "Boltzmann equation at a constant relaxation time, on HSE06's bands with spin–orbit coupling, as our own script fitted them to its levels and r²SCAN's", "program": "The DFT code and BoltzTraP2 26.3.1", "known_error": "In our only tests with gaps over 1 eV in r²SCAN, on three oxides and TiCoSb, whose gaps reach 2.2 eV, it fell short of all 14 measured coefficients, typically by a third."}, "notes": ["BoltzTraP2 interpolated the bands from 312 k-points that symmetry leaves distinct, and misses further points near the edges by about 2 meV.", "Each mass is that of one parabolic band with as many holes and the same conductivity or Seebeck coefficient.", "The values without an axis are for grains of all orientations side by side.", "While one sign of carrier conducts, the coefficient depends on how the relaxation time changes with energy, and not on its length. The second set of values has scattering in proportion to the density of states, which in doped crystals missed measurements by more, nearly always falling short, and sometimes had the wrong sign.", "The highest power factor is sought among the dopings of 10¹⁷ to 10²¹ per cm³ that give the coefficient the carriers' own sign, and leave the Fermi level within 0.5 eV of the gap.", "Doping only moves the Fermi level in the static crystal's bands, which is crude at 10²¹ per cm³. Phonon drag and polarons are left out, and whether the crystal can be so doped or so heated isn't calculated.", "The remaining notes are on the crystal's structure and ground state.", "The gap in r²SCAN+rVV10 is typically 20 to 30% too narrow, by our tests.", "With spin–orbit coupling a gap in r²SCAN+rVV10 is usually too narrow, so it needn't be nearer the real one than the gap without."], "caution": "The crystal's structure or ground state is in some doubt; see the notes after the results.", "values": {"net_doping_per_cm3": [1e+18, 1e+19, 1e+20, 1e+21], "seebeck_coefficient_microvolt_per_K": {"300 K": [540, 343, 161, 50], "600 K": [637, 439, 247, 94], "900 K": [695, 496, 302, 128]}, "seebeck_coefficient_with_scattering_by_density_of_states_microvolt_per_K": {"300 K": [479, 285, 113, 15], "600 K": [572, 374, 185, 36], "900 K": [626, 428, 233, 63]}, "seebeck_coefficient_by_axis_microvolt_per_K": {"a": {"300 K": [538, 342, 160, 48], "600 K": [635, 437, 245, 89], "900 K": [690, 492, 296, 121]}, "c": {"300 K": [543, 346, 163, 53], "600 K": [641, 444, 252, 103], "900 K": [703, 505, 311, 141]}}, "conductivity_over_relaxation_time_1e18_per_ohm_m_s": {"300 K": [0.033, 0.33, 3.3, 27], "600 K": [0.03, 0.3, 3.0, 25], "900 K": [0.026, 0.26, 2.6, 22]}, "conductivity_over_relaxation_time_by_axis_1e18_per_ohm_m_s": {"a": {"300 K": [0.033, 0.33, 3.2, 26], "600 K": [0.03, 0.3, 2.9, 24], "900 K": [0.026, 0.26, 2.5, 20]}, "c": {"300 K": [0.034, 0.34, 3.3, 28], "600 K": [0.031, 0.31, 3.1, 27], "900 K": [0.028, 0.28, 2.8, 24]}}, "fermi_level_below_the_valence_band_top_eV": {"300 K": [-0.1, -0.03, 0.04, 0.22], "600 K": [-0.25, -0.13, 0.0, 0.2], "900 K": [-0.43, -0.26, -0.07, 0.17]}, "conductivity_mass_in_electron_masses": {"300 K": [0.84, 0.84, 0.86, 1.1], "600 K": [0.93, 0.93, 0.95, 1.1], "900 K": [1.1, 1.1, 1.1, 1.3]}, "seebeck_mass_in_electron_masses": {"300 K": [1.4, 1.4, 1.5, 1.7], "600 K": [1.5, 1.5, 1.5, 1.7], "900 K": [1.6, 1.6, 1.6, 1.6]}, "highest_power_factor_over_relaxation_time_1e10_W_per_m_K2_s": {"300 K": 8.7, "600 K": 24, "900 K": 37}, "doping_at_that_power_factor_per_cm3": {"300 K": 2e+20, "600 K": 5e+20, "900 K": 6e+20}, "seebeck_coefficient_at_that_power_factor_microvolt_per_K": {"300 K": 131, "600 K": 137, "900 K": 159}, "gap_of_these_bands_eV": 2.66}, "structure": {"cell": {"a": 6.194, "c": 11.756}, "sites": [["Mg", "2a", 0, 0, 0], ["Al", "2b", 0, 0, 0.5], ["Al", "2c", 0, 0.5, 0.25], ["Te", "8g", 0.23, 0.2462, 0.6359]], "relaxed_in": "r²SCAN+rVV10", "starting_structure": "a calculated one, made by putting other elements into a structure from the Materials Project or the Crystallography Open Database and relaxing it with the learned potential PET-OMat"}, "ground_state": {"method": "r²SCAN+rVV10", "program": "dft", "energy_above_hull_meV_per_atom": 0, "magnetic_order": "none"}, "notes_on_the_results": {"notes": ["The bands are r²SCAN's, corrected by a fit to HSE06's own levels at 53 k-points. Near the edges the fit misses a point that is left out of it by about 4 meV, on average.", "The bands have a gap of 2.66 eV, against a gap of 2.36 eV in r²SCAN with spin–orbit coupling.", "Within 0.3 eV of their top, the valence bands have maxima at Γ (one valley, shared by 2 bands).", "The remaining notes are on the crystal's structure and ground state.", "Learned potentials relaxed some other structures of this formula and put them higher, and DFT didn't calculate them, so one may still be lower."]}, "run_times": {"this_property": ["r²SCAN single point, 2 runs (7 atoms): 8 s (4×4×4 k-mesh) and 15 s (200 k-points) on 4 vCPUs (AMD EPYC).", "r²SCAN single point with band energies, 5 runs (7 atoms, 4×4×4 k-mesh): from 10 s (bands at 15 k-points) to 19 s (bands at 56 k-points) on 4 vCPUs (AMD EPYC), summing to 69 s.", "r²SCAN+SOC single point with band energies, 5 runs (7 atoms, 4×4×4 k-mesh): from 12 s (bands at 13 k-points) to 41 s (bands at 138 k-points) on 16 vCPUs (Intel Xeon), summing to 1.8 min.", "r²SCAN+SOC single point with band energies (7 atoms, 4×4×4 k-mesh, bands at 5 k-points): 24 s on 4 vCPUs (Intel Xeon).", "Gaussian-process model of a hybrid's correction to the bands, 3 runs: 2 to 3 s each on 4 vCPUs (Intel Xeon), summing to 7 s.", "HSE06+SOC single point with band energies, 2 runs (7 atoms, 16 k-points, light settings): 2.0 min (bands at 20 k-points) and 3.2 min (bands at 28 k-points) on 16 vCPUs (Intel Xeon).", "BoltzTraP2, band interpolation and Boltzmann transport (7 atoms, 18 bands, 312 irreducible k-points): 24 s on 4 vCPUs (AMD EPYC).", "BoltzTraP2, band interpolation and search for valleys (7 atoms, 18 bands, 312 irreducible k-points): 20 s on 4 vCPUs (AMD EPYC).", "Together these used 2.0 vCPU-hours."]}}